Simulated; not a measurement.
{"formula": "NaNd2IrO6", "space_group": "P2_1/c", "property": "dielectric response", "method": {"name": "r²SCAN finite displacements for the vibrations and the Born charges, by forces and Berry phases, and HSE06 perturbation theory for the electronic permittivity, at 0 K, in its magnetic order and averaged over that order's domains", "program": "our DFT code", "known_error": "In our tests of this method on magnetic insulators in which HSE06 gave a value, most of them with a U, the electronic permittivity was typically 5% from the measured one (12 crystals, whose mean errors reached 10%), and the static one typically 7% (15, many measured at room temperature, whose mean errors reached 21%), but no tested crystal had 4f in the core or had a moment on a 4d or 5d metal."}, "notes": ["Perturbation theory here doesn't take r²SCAN with spin, so the electronic permittivity is HSE06's, on the same structure.", "The indices and the reflectance, at normal incidence, hold well below the gap and above the vibrations, and the polarisability is by Clausius and Mossotti's relation. A single permittivity is a mean over directions, and the single index and the reflectance follow from the mean electronic permittivity. The principal indices are listed lowest first, and the birefringence is their spread.", "Tensors have x along a and y in the plane of a and b, and a Born tensor is that of the atom at its site's listed position, with a row for each direction of the field. An element's sites are numbered in the structure's order.", "The listed frequencies are harmonic, at Γ and transverse, with each degenerate set given once. Stability away from Γ wasn't calculated.", "The values leave out spin–orbit coupling.", "The remaining notes are on the crystal's structure and ground state.", "Nd is calculated as trivalent, with its 4f electrons held in the core, so their moment and levels are left out. Its PAW file is pslibrary's, regenerated with an added f projector that was set by agreement with VASP.", "r²SCAN can choose the wrong magnetic order, or give one to a crystal that really has none."], "caution": "Some of these results are doubtful; see the notes after them.", "values": {"static_permittivity": 16.1, "electronic_permittivity": 4.8, "ionic_permittivity": 11.3, "refractive_index": 2.19, "principal_refractive_indices": [2.111, 2.215, 2.245], "birefringence": 0.135, "reflectance_below_the_gap": 0.139, "electronic_polarisability_Å3_per_formula_unit": 17.3, "static_permittivity_tensor": [[17.5, 0, 0.3], [0, 15.5, 0], [0.3, 0, 15.3]], "electronic_permittivity_tensor": [[4.74, 0, 0.22], [0, 5.04, 0], [0.22, 0, 4.62]], "born_charges_e": [{"site": "Na", "mean": 1.25, "tensor": [[1.21, 0.03, -0.14], [-0.18, 1.35, 0.09], [0.15, -0.02, 1.2]]}, {"site": "Nd", "mean": 4.08, "tensor": [[4.3, 0.02, 0.33], [0.46, 4.25, 0.32], [-0.08, 0.53, 3.7]]}, {"site": "Ir", "mean": 4.72, "tensor": [[4.46, 1.02, 0.16], [1.46, 5.09, 0.76], [0.88, 0.73, 4.61]]}, {"site": "O1", "mean": -2.29, "tensor": [[-2.89, 0.08, -0.54], [0.07, -1.97, 0.17], [-0.5, -0.1, -2.0]]}, {"site": "O2", "mean": -2.52, "tensor": [[-2.03, -0.62, -0.57], [-0.55, -3.43, -0.82], [-0.56, -0.72, -2.09]]}, {"site": "O3", "mean": -2.27, "tensor": [[-2.21, 0.29, 0.77], [0.36, -2.08, 0.32], [0.61, 0.44, -2.52]]}], "infrared_active_frequencies_cm-1": [73, 95, 105, 132, 136, 144, 144, 153, 167, 231, 241, 267, 268, 275, 293, 293, 298, 318, 325, 337, 354, 357, 364, 411, 437, 449, 491, 560, 561, 568, 571, 574, 613], "permittivity_that_each_adds": [0.05, 0.1, 0.4, 0.02, 2.25, 0.45, 0.16, 1.52, 0.67, 0.36, 0.13, 0.01, 0.24, 0.01, 0.01, 0.33, 0.4, 0.16, 0.1, 0.31, 0.58, 0.28, 0.31, 0.81, 0.07, 0.2, 0.01, 0.4, 0.41, 0.16, 0.23, 0.02, 0.11], "other_optical_frequencies_cm-1": [94, 98, 124, 125, 127, 156, 212, 230, 238, 260, 279, 280, 356, 372, 388, 422, 424, 462, 532, 562, 588, 614, 647, 685], "highest_polar_longitudinal_frequency_cm-1": 704}, "structure": {"cell": {"a": 5.498, "b": 5.908, "c": 9.518, "beta": 123.13}, "sites": [["Na", "2a", 0, 0, 0], ["Nd", "4e", 0.2245, 0.0736, 0.7441], ["Ir", "2d", 0.5, 0, 0.5], ["O", "4e", 0.1493, 0.1753, 0.4468], ["O", "4e", 0.279, 0.722, 0.438], ["O", "4e", 0.3776, 0.0452, 0.2629]], "relaxed_in": "r²SCAN", "starting_structure": "a measured one from the Crystallography Open Database"}, "ground_state": {"method": "r²SCAN", "program": "our DFT code", "energy_above_hull_meV_per_atom": 0, "magnetic_order_without_4f_moments": "antiferromagnetic"}, "notes_on_the_results": {"notes": ["Of the 11.3 that the ions add to the mean permittivity, 2.25 comes from the vibration at 136 cm⁻¹ (kinetic energy 48% Nd, 38% Ir and 12% O) and 1.52 from that at 153 cm⁻¹ (48% Nd, 34% Ir and 14% O). The lowest vibration that adds 0.1 or more is at 95 cm⁻¹ (80% Nd and 14% Ir), and adds 0.10. The polar vibrations' mean frequency, weighted by what each adds and taken over inverse squares, is 183 cm⁻¹.", "The lowest optical vibration's kinetic energy is 54% Nd, 31% Ir and 14% O, and the highest one's 100% O.", "Where the gap without exact exchange is narrow or closed, as it is here, HSE06's electronic permittivity can be far off.", "The structure's symmetry forbids piezoelectricity.", "A comparison in PBEsol, with a U of 2.5 eV on Ir, on the crystal relaxed again, gave no result. One of its runs stopped before its end. That relaxation, and any run in PBEsol with phonons or Berry phases, count in this record's times, but not in its values.", "The remaining notes are on the crystal's structure and ground state.", "Without a U, the gap in r²SCAN of a compound with moments on an open d shell can be several times too narrow.", "The ground state leaves out spin–orbit coupling, which is strong on Ir, and can change or remove the moments, and with them the order and any gap.", "By the formula's charges, its Ir has four 5d electrons, and in an octahedron spin–orbit coupling usually leaves such an ion with no moment (J = 0). So the real crystal may well have no moments on Ir, and no order of them. In our tests K₂OsBr₆ and Ba₂YIrO₆ kept their moments even with the coupling, though both are really non-magnetic (Warzanowski et al., doi:10.1103/PhysRevB.108.125120, 2023; and Hammerath et al., arXiv:1707.06027, 2017)."]}, "run_times": {"this_property": ["Our DFT code, r²SCAN finite-difference Γ-point phonons with their ground state (40 atoms, 84 k-points, spin-polarised): 5.7 h on 16 vCPUs (AMD EPYC).", "Our DFT code, r²SCAN single point with Berry-phase polarisation, 61 runs (40 atoms, 140 k-points, spin-polarised): 89 s to 8.0 min each on 16 vCPUs, summing to 4.5 h.", "Our DFT code, HSE06 single point (40 atoms, 16 k-points, spin-polarised): 26 min on 16 vCPUs (AMD EPYC).", "Our DFT code, HSE06 DFPT permittivity and Born charges with their ground state (40 atoms, 16 k-points, spin-polarised): 2.1 h on 32 vCPUs (Intel Xeon).", "Our DFT code, PBEsol+U single point, 4 runs (40 atoms, spin-polarised): from 23 s (24 k-points) to 66 s (84 k-points) on 16 vCPUs (AMD EPYC), summing to 3.0 min.", "Our DFT code, PBEsol+U search for the lowest filling of the orbitals (40 atoms, 6 k-points, spin-polarised, light settings): 2.2 min on 4 vCPUs (AMD EPYC).", "Our DFT code, PBEsol+U relaxation (40 atoms, 36 k-points, spin-polarised, 5 steps): 2.5 min on 16 vCPUs (AMD EPYC).", "Our DFT code, PBEsol+U single point with band energies, 3 runs (40 atoms, 84 k-points, spin-polarised): from 1.8 min (bands at 9 k-points) to 6.6 min (bands at 109 k-points) on 16 vCPUs (AMD EPYC), summing to 10 min.", "Our DFT code, PBEsol+U DFPT Γ-point phonons, permittivity and Born charges with their ground state, unfinished (40 atoms, 84 k-points, spin-polarised): 13 h on 32 vCPUs (Intel Xeon).", "Together these used 641 vCPU-hours."]}}